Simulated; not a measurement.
{"formula": "LaAgSi", "space_group": "P6_3/mmc", "property": "optical response and colour of a metal", "method": {"name": "r²SCAN", "program": "dft", "known_error": "In our tests on 21 metals, its reflectance near 633 nm missed the measured one by 4 percentage points in the median, but by 19 to 28 in copper, TiN and AuAl₂, and in an earlier test by 38 in VN."}, "notes": ["The spectrum is that of independent particles, without local fields or spin–orbit coupling. The free electrons' damping isn't calculated, but taken as 0.1 eV. The transitions between bands are smeared by 0.1 eV, and their lifetimes, which would smooth peaks and dips, are left out.", "A reflectance is a flat surface's at normal incidence, and the colour is that of its mirror reflection in daylight. They and ε are means over polarisations. The film is free-standing and has that mean ε, and the sunlight is AM1.5G. The sphere is far smaller than the wavelength, and a value for a range is a mean over photon energy.", "r²SCAN puts the filled d bands of Ag too high, so any transitions from them begin too low, in a true metal by some tenths of an eV. r²SCAN misplaces the f levels of La, so the transitions from or to them are unreliable.", "The lowest plasmon is taken as the first energy at which ε₁ rises through zero with an ε₂ under 2, or under 5 if that zero is sharp. The strongest peak of energy loss can lie far higher. Over 8 eV ε₁ often grazes zero, so the plasmon can be many eV wide, and another zero could have counted. Its energy hasn't been tested against measurement."], "values": {"unscreened_plasma_energy_of_free_electrons_eV": 1.89, "least_unscreened_plasma_energy_over_polarisations_eV": 0.95, "polarisation_of_plasmon_and_onset": "across c", "lowest_plasmon_eV": 12.72, "interband_onset_eV": null, "reflectance_percent": {"450 nm": 40, "550 nm": 43, "633 nm": 49, "650 nm": 51}, "permittivity_at_633_nm": {"ε1": 0.17, "ε2": 15}, "interband_ε2": {"0.5 eV": 3.2, "0.75 eV": 7.1, "1 eV": 30, "1.25 eV": 35, "1.5 eV": 25, "2 eV": 14, "3 eV": 11, "5 eV": 7.7}, "colour_CIELAB": {"L*": 72, "a*": 4, "b*": 3, "C*": 5}, "sunlight_absorbed_by_an_opaque_piece_percent": 50, "daylight_through_a_10_nm_film_percent": 34, "width_of_hyperbolic_range_eV": 0.04, "absorption_of_a_small_sphere_in_water_um2_per_um3": {"400 to 700 nm": 17, "700 to 1350 nm": 4.6}, "mean_interband_ε2_from_800_to_2500_nm": 22}, "structure": {"cell": {"a": 4.47, "c": 8.207}, "sites": [["La", "2a", 0, 0, 0], ["Ag", "2c", "1/3", "2/3", 0.25], ["Si", "2d", "1/3", "2/3", 0.75]], "relaxed_in": "r²SCAN", "starting_structure": "a calculated one from the Open Quantum Materials Database"}, "ground_state": {"method": "r²SCAN", "program": "dft", "energy_above_hull_meV_per_atom": 0, "magnetic_order": "none"}, "notes_on_the_results": {"notes": ["The free electrons' plasma energy is 1.89 eV (2.2 across c and 1.0 along c). The plasmon is given for light polarised across c, where the crystal conducts best. That polarisation's ε₁ first rises through zero at 0.42 eV, but with an ε₂ of 9.0 that is too damped to count as a plasmon. The lowest zero that is sharp, or has little loss, is the plasmon at 12.72 eV. By axis, the lowest plasmons are: none under 8 eV (a zero at 0.42 eV is too damped) across c and 7.09 eV (a zero at 0.15 eV is too damped) along c.", "Up to 8 eV, the mean ε₂ of the transitions between bands has local peaks of 41 at 1.2 eV and 4.0 at 7.5 eV. For light polarised across c, the ε₂ of the transitions between bands is already over 1 at 0.3 eV, the lowest energy that is looked at, so no onset is given. A clear window, in which it stays under 1 just above the plasmon, is looked for only where the plasmon lies under 5 eV.", "The absorption of a small sphere of it in water has no strong, clear peak between 0.5 and 5 eV, but rises to 58 μm² per μm³ by 5 eV. The sphere's plasmon needs ε₁ near −3.5 and a small ε₂.", "From 4.30 eV to 5.27 eV, ε₁ is negative for one polarisation and positive for another, and that is the widest of several such stretches. But to count as hyperbolic it has to be larger in size than ε₂ in both, and no such range is 0.05 eV wide. Within that stretch it comes nearest at 5.08 eV, where ε is 1.8 + 9.0i across c and −1.8 + 6.6i along c.", "The remaining notes are on the crystal's structure and ground state.", "The crystal's relaxation began in space group Pnma with 12 atoms in the primitive cell, and ended within 0.03 Å of the higher symmetry of space group P6_3/mmc."]}, "run_times": {"this_property": ["r²SCAN single point with independent-particle optics (6 atoms, 600 k-points, 100 bands, k·p interpolation between the k-points): 70 s on 4 vCPUs (Intel Xeon)."]}}